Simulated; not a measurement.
{"formula": "Ag4GaAl2", "space_group": "P3m1", "property": "orbital make-up of the electronic states", "method": {"name": "r²SCAN, with Löwdin's projections of the states", "program": "our DFT code", "known_error": "In our tests on 61 crystals, our DFT code and VASP agreed within 0.05 eV on a centre and 1 point on a share nine times in ten, but another choice of orbitals often changes a share by 10 to 60% of itself, and typically moves a centre by 0.1 eV, or by 0.3 for an early metal's d and 0.7 for a metal's p."}, "notes": ["Our DFT code projects the states on free atoms' orbitals, made orthogonal by Löwdin's method, and our own script averages over energy, so counts and shares are approximate.", "A shell's centre is the mean energy of the middle 80% of its filled states, over all its element's atoms, and its marks are the means around their 10% and 90% points. Its count includes its share of the bonds, so a formally empty shell has one too.", "Energies are from the Fermi level, and states are counted down to −12 eV, or −17 for Ga 4s, Ga 4p and Al 3p. A shell may have gaps between its marks, so its centre is a mean and needn't be a level. Weight in a distant band can pull a mark far out, and the centre too.", "Densities of states are of both spins, and are converged to about 5%, except beside narrow peaks and in dips. Those at the Fermi level are averaged over about 0.1 eV, so beside a steep edge they take in its tail.", "The rest of the states lies in shells that aren't named, such as most elements' outer s, or in no orbital, as between the atoms. Most metals' empty p shells aren't projected on, so their neighbours' counts and shares take in part of that weight."], "values": {"filled_shells": {"Ag 4d": {"electrons_per_atom": 9.8, "centre_eV": -5.47, "lower_mark_eV": -6.7, "upper_mark_eV": -4.0}, "Ga 4s": {"electrons_per_atom": 1.3, "centre_eV": -6.11, "lower_mark_eV": -10.1, "upper_mark_eV": -1.4}, "Ga 4p": {"electrons_per_atom": 2.2, "centre_eV": -4.11, "lower_mark_eV": -8.6, "upper_mark_eV": -0.7}, "Al 3p": {"electrons_per_atom": 2.4, "centre_eV": -4.11, "lower_mark_eV": -8.1, "upper_mark_eV": -0.7}}, "states_at_the_fermi_level_per_eV_per_atom": 0.27, "mean_states_per_eV_per_atom_in_ranges_from_the_fermi_level": {"−1.5 to 0 eV": 0.28, "−0.3 to 0 eV": 0.23, "0 to 0.3 eV": 0.31, "0 to 1.5 eV": 0.27}, "shares_at_the_fermi_level_percent": {"Al 3p": 28, "Ga 4p": 18, "Ag 4d": 11, "Ga 4s": 5, "the rest": 37}, "states_at_the_fermi_level_per_eV_per_atom_of_its_element": {"Ag 4d": 0.052, "Ga 4s": 0.1, "Ga 4p": 0.35, "Al 3p": 0.26}}, "structure": {"cell": {"a": 2.937, "c": 15.624}, "sites": [["Ag", "1a", 0, 0, 0], ["Ag", "1a", 0, 0, 0.279], ["Ag", "1b", "1/3", "2/3", 0.4313], ["Ag", "1b", "1/3", "2/3", 0.7183], ["Ga", "1c", "2/3", "1/3", 0.5734], ["Al", "1c", "2/3", "1/3", 0.1412], ["Al", "1c", "2/3", "1/3", 0.8583]], "relaxed_in": "r²SCAN", "starting_structure": "a calculated one from the Alexandria database"}, "ground_state": {"method": "r²SCAN", "program": "our DFT code", "energy_above_hull_meV_per_atom": 41, "magnetic_order": "none"}, "notes_on_the_results": {"notes": ["Within 1.5 eV of the Fermi level the density of states, per eV and atom and averaged over about 0.1 eV, is highest (0.33) at −0.65 eV. Within 1.5 eV of the Fermi level it is lowest (0.22) at −0.15 eV.", "The remaining notes are on the crystal's structure and ground state.", "The crystal's relaxation began in space group Cm with 7 atoms in the primitive cell, and ended within 0.03 Å of the higher symmetry of space group P3m1."]}, "run_times": {"this_property": ["Our DFT code, r²SCAN single point with density of states (7 atoms, 588 k-points, 3,380-point k-mesh for the density of states): 51 s on 16 vCPUs (AMD EPYC)."]}}